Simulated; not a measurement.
{"material": "amorphous SiO₂/largely crystalline HfO₂ with an oxide layer of 75% Rb and 25% Y", "family": "dipole layers between amorphous silica and largely crystalline hafnia", "design": {"dopant": "Rb", "codopant": "Y", "share": 25}, "added_cations_1e14_per_cm2": {"Rb": 5.44, "Y": 1.81}, "method": "Learned potentials made this structure. NEP89 quenched the two films, and PET-MAD relaxed them, and then, with every mass set to 25 u, melted the middle of the stack at 5000 K, held it at 3200 K for 4.5 ps, cooled it to 1400 K in 9 ps and then to 100 K, and relaxed it. r²SCAN at 500 eV (PAW, Γ point, dipole correction) then relaxed it for up to 12 steps, towards 0.12 eV/Å. Atoms tagged 0 stayed where the potentials put them, and those tagged 2 moved as one body. The undoped stacks' and crystalline oxides' values were calculated beforehand in the DFT code, with the same PAW files. A threshold shift is the vacuum step of a blank, which is the same stack with a layer of HfO₂, less this stack's.", "check_against_measurements": "This method missed its check: for six elements, differences between mean shifts were 0.32 V off, where 0.25 was allowed and predicting no change gives 0.44. That supports a large change's direction, and not its size. The other quantities are unchecked. No measured shift was compared for Rb. Measured with Y alone, in other stacks: −0.14 V for 0.1 nm of its oxide, and −0.22 V for 0.7 nm (Zheng et al., IEEE Transactions on Electron Devices, 2022).", "limits": "There is no silicon channel, gate metal or fixed charge, and the layer was put at the interface by hand. The potentials have no explicit long-range electrostatics. PET-MAD's energies favour large dipoles more than r²SCAN's do, so it probably exaggerates differences between layers. The slab's free faces can set its gap. The melt's height is fixed by an assumed volume for each oxide, which the added thickness mostly repeats.", "note": "This is one small glass. Its step scatters from glass to glass by 0.6 to 1.2 V, depending on the layer, so only the mean of many is a prediction. A state's shares are as the DFT code divides it among the atoms, and another division would give other shares.", "zero_of_the_shifts": "The blank only adds HfO₂ to HfO₂, which should shift nothing, yet its vacuum step lies 0.26 ± 0.05 V from that of the stack with no layer, for an unknown cause. So the zero of these shifts is unsure by about that much, and those from the blank were mostly more negative than the measured ones.", "threshold_shift_of_all_cells_V": {"mean": -1.668, "standard_error": 0.107, "cells": 122, "mean_from_the_stack_with_no_layer": -1.406}, "r2SCAN": {"vacuum_step_hafnia_less_silica_eV": 0.845, "slab_gap_eV": 3.496, "highest_filled_state_shares": {"Si": 0.0, "O": 0.95, "Hf": 0.05, "Rb": 0.0, "Y": 0.0}, "lowest_empty_state_shares": {"Si": 0.32, "O": 0.66, "Hf": 0.0, "Rb": 0.01, "Y": 0.0}, "threshold_shift_V": -2.471, "largest_force_left_eV_per_angstrom": 0.064, "dopants": {"Rb": {"effective_coordination_number": 5.54, "oxygen_bond_angstrom": 2.872, "share_of_its_oxygens_on_Si": 0.5, "share_of_its_oxygens_on_Hf": 0.53}, "Y": {"effective_coordination_number": 5.51, "oxygen_bond_angstrom": 2.248, "share_of_its_oxygens_on_Si": 0.33, "share_of_its_oxygens_on_Hf": 0.67}}, "Si_O_Si_bridges": 45, "oxygens_on_one_Si": 6, "O_O_bonds": 0}, "structure_from_the_learned_potentials": {"cell_angstrom": [10.5, 10.5, 29.0], "elements": "Si Si O O Si O O Si O Si Si Si O O O O Si Si O O O O Si O O O O O Si O Si O O O O O Si O Si O Si O O O O O O O O O Si O Si Si Si Si O Si O O O O O Si Si O O O O O O Si O O O O O O Hf O O O O O Hf O O Hf O Hf O O Hf O O O Hf Hf O Hf Hf O O Hf O O O O Hf Hf O Hf Hf Hf O O O O Hf O O O O O O O Hf O Hf Hf O O Hf O O O O Hf Hf Hf O Hf O O Rb Rb Rb O Rb Rb O Y O Y O O Rb O", "tags": "10011110111001011101001010100101101010011100011111101000111000010011101011221221211222222111112112122221121222212121111222111111212221212121112211111111111111", "positions_angstrom": [[6.416, 4.069, 13.371], [10.06, 7.42, 6.11], [2.42, 7.739, 7.248], [3.488, 8.036, 9.6], [8.844, 0.922, 11.885], [0.732, 3.418, 9.349], [8.093, 5.65, 10.034], [6.4, 3.985, 6.656], [5.573, 10.176, 10.416], [2.596, 1.438, 11.814], [6.798, 1.014, 14.061], [7.18, 6.887, 5.804], [9.618, 8.591, 7.162], [3.984, 0.729, 12.253], [2.889, 2.609, 8.172], [0.818, 9.802, 9.98], [10.107, 3.272, 10.493], [7.607, 4.233, 9.414], [6.654, 5.325, 5.714], [10.098, 4.683, 11.341], [2.307, 5.9, 5.452], [6.117, 7.909, 5.073], [5.071, 4.78, 10.795], [0.992, 3.598, 6.646], [3.873, 4.286, 9.861], [8.722, 7.001, 5.244], [1.192, 8.395, 12.112], [6.251, 1.048, 8.22], [8.091, 9.01, 7.526], [5.053, 4.384, 12.394], [3.432, 8.661, 8.098], [2.472, 1.217, 10.2], [3.545, 2.985, 14.976], [0.709, 1.144, 8.094], [6.254, 3.864, 10.173], [4.889, 4.062, 7.226], [8.622, 5.481, 11.575], [2.571, 5.163, 7.927], [4.986, 8.916, 5.698], [2.851, 6.343, 11.711], [1.718, 0.314, 9.109], [1.426, 0.477, 12.432], [0.806, 8.001, 5.206], [0.138, 6.085, 6.871], [6.625, 2.439, 6.075], [6.13, 10.29, 13.157], [7.687, 1.001, 10.734], [7.707, 4.436, 12.413], [9.557, 9.978, 11.864], [8.738, 3.144, 9.659], [3.911, 7.336, 11.054], [2.778, 10.134, 8.091], [0.657, 9.776, 11.647], [1.266, 2.675, 7.981], [3.678, 4.028, 8.292], [6.469, 0.862, 6.595], [5.247, 6.389, 10.71], [5.03, 10.066, 11.959], [6.264, 2.48, 13.632], [7.447, 4.266, 7.855], [7.717, 10.283, 6.539], [4.834, 8.659, 7.304], [3.55, 8.438, 5.011], [6.829, 0.24, 9.577], [1.484, 5.181, 6.701], [7.299, 7.582, 7.289], [9.991, 2.039, 11.52], [7.797, 9.531, 9.021], [8.331, 1.073, 13.43], [5.354, 0.035, 5.67], [4.467, 8.539, 12.039], [2.321, 7.546, 5.633], [8.091, 9.717, 18.042], [7.538, 2.209, 18.06], [3.743, 4.342, 23.938], [6.188, 7.836, 23.985], [4.795, 1.214, 18.626], [6.508, 6.084, 22.173], [7.624, 0.837, 22.453], [4.981, 4.11, 19.648], [3.787, 6.081, 21.977], [7.61, 0.794, 20.373], [0.15, 9.08, 18.876], [9.041, 9.584, 21.976], [7.625, 4.336, 22.459], [8.995, 7.837, 23.934], [3.742, 0.837, 23.928], [2.376, 7.834, 22.455], [6.183, 0.832, 23.978], [1.582, 7.837, 18.66], [10.026, 1.156, 19.563], [6.05, 8.277, 16.54], [6.549, 0.559, 17.771], [0.419, 6.31, 19.359], [8.989, 0.839, 23.93], [5.255, 6.826, 18.681], [1.395, 5.972, 15.631], [10.289, 6.084, 23.562], [8.164, 6.347, 18.02], [2.376, 4.336, 22.459], [5.041, 9.582, 23.557], [6.506, 2.587, 22.171], [1.261, 9.585, 22.175], [8.599, 2.527, 19.765], [2.454, 2.866, 18.297], [6.187, 4.332, 23.989], [0.009, 6.921, 14.652], [9.035, 2.59, 21.977], [5.038, 6.083, 23.565], [2.373, 0.836, 22.458], [3.786, 2.592, 21.978], [8.972, 5.902, 19.768], [7.628, 7.834, 22.459], [3.708, 2.547, 19.755], [1.257, 6.084, 22.168], [8.049, 7.821, 20.231], [2.829, 5.935, 18.256], [2.88, 7.883, 20.313], [3.979, 9.746, 19.77], [8.993, 4.342, 23.935], [3.789, 9.582, 21.972], [1.256, 2.585, 22.168], [9.898, 3.988, 19.148], [3.211, 9.124, 18.075], [2.497, 4.367, 20.391], [5.838, 9.486, 19.17], [1.269, 4.432, 18.641], [6.696, 0.75, 15.654], [10.288, 9.584, 23.564], [4.052, 5.796, 19.898], [0.938, 7.832, 23.985], [0.932, 0.836, 23.986], [5.038, 2.585, 23.564], [7.766, 4.378, 20.393], [0.936, 4.332, 23.985], [0.701, 4.562, 16.766], [3.745, 7.835, 23.927], [9.147, 9.92, 19.826], [10.287, 2.585, 23.562], [6.92, 7.906, 18.294], [2.799, 0.784, 20.368], [3.23, 4.242, 13.692], [6.512, 9.583, 22.165], [9.035, 6.087, 21.976], [2.115, 1.201, 16.259], [5.173, 3.9, 16.85], [9.814, 9.178, 15.888], [1.361, 4.796, 13.924], [0.427, 7.102, 9.467], [8.628, 4.182, 16.17], [9.013, 6.852, 12.196], [0.672, 6.445, 12.676], [6.388, 4.96, 14.646], [4.076, 7.41, 16.782], [2.544, 2.957, 12.225], [1.695, 7.702, 16.663], [6.916, 7.6, 13.937], [3.412, 5.989, 15.166]]}, "structure_after_r2SCAN": {"cell_angstrom": [10.5, 10.5, 29.0], "elements": "Si Si O O Si O O Si O Si Si Si O O O O Si Si O O O O Si O O O O O Si O Si O O O O O Si O Si O Si O O O O O O O O O Si O Si Si Si Si O Si O O O O O Si Si O O O O O O Si O O O O O O Hf O O O O O Hf O O Hf O Hf O O Hf O O O Hf Hf O Hf Hf O O Hf O O O O Hf Hf O Hf Hf Hf O O O O Hf O O O O O O O Hf O Hf Hf O O Hf O O O O Hf Hf Hf O Hf O O Rb Rb Rb O Rb Rb O Y O Y O O Rb O", "tags": "10011110111001011101001010100101101010011100011111101000111000010011101011221221211222222111112112122221121222212121111222111111212221212121112211111111111111", "positions_angstrom": [[6.506, 4.041, 13.369], [10.06, 7.42, 6.11], [2.42, 7.739, 7.248], [3.524, 8.027, 9.588], [8.873, 0.882, 11.849], [0.751, 3.429, 9.337], [8.157, 5.632, 10.03], [6.4, 3.985, 6.656], [5.582, 10.178, 10.425], [2.601, 1.37, 11.82], [6.888, 0.984, 14.072], [7.18, 6.887, 5.804], [9.618, 8.591, 7.162], [3.973, 0.638, 12.271], [2.889, 2.609, 8.172], [0.801, 9.769, 9.928], [10.129, 3.24, 10.477], [7.632, 4.227, 9.417], [6.654, 5.325, 5.714], [10.147, 4.628, 11.342], [2.307, 5.9, 5.452], [6.117, 7.909, 5.073], [5.093, 4.758, 10.809], [0.992, 3.598, 6.646], [3.895, 4.275, 9.857], [8.722, 7.001, 5.244], [1.202, 8.322, 12.001], [6.251, 1.048, 8.22], [8.091, 9.01, 7.526], [5.115, 4.351, 12.408], [3.432, 8.661, 8.098], [2.477, 1.183, 10.197], [3.647, 2.803, 14.972], [0.709, 1.144, 8.094], [6.272, 3.856, 10.155], [4.889, 4.062, 7.226], [8.686, 5.44, 11.573], [2.571, 5.163, 7.927], [4.986, 8.916, 5.698], [2.903, 6.312, 11.665], [1.711, 0.302, 9.104], [1.415, 0.4, 12.394], [0.806, 8.001, 5.206], [0.138, 6.085, 6.871], [6.625, 2.439, 6.075], [6.178, 10.278, 13.158], [7.704, 1.004, 10.714], [7.758, 4.367, 12.352], [9.547, 9.92, 11.801], [8.767, 3.133, 9.626], [3.967, 7.312, 11.037], [2.778, 10.134, 8.091], [0.648, 9.71, 11.594], [1.266, 2.675, 7.981], [3.678, 4.028, 8.292], [6.469, 0.862, 6.595], [5.292, 6.36, 10.678], [5.071, 10.027, 11.979], [6.339, 2.45, 13.637], [7.447, 4.266, 7.855], [7.717, 10.283, 6.539], [4.834, 8.659, 7.304], [3.55, 8.438, 5.011], [6.828, 0.238, 9.579], [1.484, 5.181, 6.701], [7.299, 7.582, 7.289], [10.033, 1.976, 11.458], [7.783, 9.527, 9.014], [8.4, 1.051, 13.394], [5.354, 0.035, 5.67], [4.527, 8.496, 12.036], [2.321, 7.546, 5.633], [8.455, 9.574, 18.027], [7.938, 2.085, 18.04], [4.137, 4.192, 23.936], [6.582, 7.686, 23.983], [5.145, 1.098, 18.603], [6.902, 5.935, 22.171], [8.018, 0.687, 22.451], [5.329, 3.956, 19.598], [4.181, 5.931, 21.975], [7.972, 0.653, 20.341], [0.535, 8.954, 18.87], [9.435, 9.434, 21.974], [8.019, 4.186, 22.457], [9.389, 7.687, 23.932], [4.136, 0.687, 23.926], [2.77, 7.684, 22.453], [6.577, 0.682, 23.976], [1.953, 7.7, 18.678], [10.396, 0.996, 19.569], [6.374, 8.123, 16.561], [6.915, 0.444, 17.842], [0.796, 6.183, 19.374], [9.383, 0.689, 23.928], [5.632, 6.694, 18.715], [1.606, 5.955, 15.626], [10.683, 5.934, 23.56], [8.538, 6.209, 18.02], [2.77, 4.186, 22.457], [5.435, 9.432, 23.555], [6.9, 2.437, 22.169], [1.655, 9.435, 22.173], [8.991, 2.39, 19.77], [2.806, 2.743, 18.259], [6.581, 4.182, 23.987], [0.23, 6.972, 14.662], [9.429, 2.44, 21.975], [5.432, 5.933, 23.563], [2.767, 0.686, 22.456], [4.18, 2.442, 21.976], [9.348, 5.762, 19.774], [8.022, 7.684, 22.457], [4.036, 2.412, 19.752], [1.651, 5.934, 22.166], [8.418, 7.677, 20.226], [3.207, 5.81, 18.25], [3.251, 7.74, 20.314], [4.361, 9.578, 19.799], [9.387, 4.192, 23.933], [4.183, 9.432, 21.97], [1.65, 2.435, 22.166], [10.293, 3.847, 19.172], [3.628, 8.937, 18.085], [2.863, 4.22, 20.377], [6.218, 9.366, 19.189], [1.636, 4.318, 18.624], [6.85, 0.695, 15.654], [10.682, 9.434, 23.562], [4.429, 5.641, 19.9], [1.332, 7.682, 23.983], [1.326, 0.686, 23.984], [5.432, 2.435, 23.562], [8.148, 4.234, 20.387], [1.33, 4.182, 23.983], [0.954, 4.576, 16.797], [4.139, 7.685, 23.925], [9.514, 9.768, 19.828], [10.681, 2.435, 23.56], [7.287, 7.763, 18.298], [3.178, 0.627, 20.352], [3.32, 4.11, 13.749], [6.906, 9.433, 22.163], [9.429, 5.937, 21.974], [2.824, 0.751, 16.502], [5.438, 3.635, 16.798], [10.293, 9.283, 15.97], [1.461, 4.735, 13.945], [0.584, 6.984, 9.511], [8.89, 4.089, 16.192], [9.101, 6.785, 12.225], [0.763, 6.384, 12.712], [6.548, 4.94, 14.634], [4.42, 7.221, 16.788], [2.588, 2.889, 12.221], [2.047, 7.626, 16.664], [7.302, 7.645, 14.066], [3.6, 5.816, 15.132]]}, "run_times": ["melt and quench of 2 cells with the learned potential PET-MAD, 64 runs (158 atoms): 3,027 to 5,849 s each on 4 vCPUs (AMD EPYC).", "r²SCAN relaxation, 123 runs (158 atoms): 144 to 1,060 s each on 16 vCPUs (AMD EPYC, Intel Xeon).", "HSE06 single point, 4 runs (158 atoms): 428 to 952 s each on 16 vCPUs (AMD EPYC, Intel Xeon)."]}